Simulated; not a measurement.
{"series": "Crystals of M3(Me)6S3 (Me is [CH3-])", "what_changes": "the metal M, or the crystal's form", "about": "These values are gathered from the members' own records, and the series may have further members that aren't given here. A pair of members is compared in the methods that have both. The methods disagree on it if two put it in opposite orders, each by more than any stated margin, and it's otherwise too close to tell if one is within that margin. Signs are counted likewise. A percentage is null where the mean size is within the margin. Agreement between methods doesn't show that they're right.", "quantities": [{"quantity": "the static energy of sublimation, in kJ/mol", "methods_and_checks": ["Plane-wave PAW DFT in VASP 6.6.1, at 520 eV, without spin–orbit coupling. rev-vdW-DF2 relaxed the crystal, with its cell and in its starting symmetry unless a mode at Γ proved clearly unstable, and the free molecule. r²SCAN-D4, r²SCAN+rVV10 and, in all but the dearest crystals, PBE0-D4 are single points on those structures. The compound is taken to stay this crystal and to evaporate whole: melting, other crystal forms, the loss of a ligand and decomposition weren't calculated, so a value doesn't show that it can be sublimed. In a check against measurements, rev-vdW-DF2 met our marks for enthalpies and temperatures, but missed our mark for changes between like compounds. They're mostly halides, carbonyls, cyclopentadienyls and β-diketonates, with no amide or alkoxide. Some vibrations, single points and gases' shapes were redone after its first scores. On 69 measured crystals the enthalpy's mean error was 13% in rev-vdW-DF2, 13% in r²SCAN-D4, 19% in r²SCAN+rVV10 and 11% in PBE0-D4, with biases of +8%, +3%, +17% and +3%. Part of that is the measurements', as two of one compound differ by 13% on average, in the 39 that have several. In rev-vdW-DF2 the change between 92 like pairs was off by 14 kJ/mol (81% of its mean size), with the right sign in 40 of the 53 changes of 10 kJ/mol or more. On 29, the kelvins at which a measured pressure is reached were off by 8%, 12%, 8% and 12%, in that order of methods, and the pressures by a mean 1.0, 1.6, 1.0 and 1.7 powers of ten. For the 16 metal-organics, hypothetical packings included, log10 of the calculated pressure over the measured one averaged +1.2, +1.9, +0.1 and +2.4, and 9 M(acac)3's entropies of sublimation were 12 to 20% too high, which r²SCAN+rVV10's high enthalpies offset. Hypothetical packings were off by 24% in 25 enthalpies and 15% in 6 temperatures, in rev-vdW-DF2. The worst temperature, ZrBr4's, was off by -44%."], "members": [{"member": "Sn3(Me)6S3 in P2_1/c, COD 2217279", "rev-vdW-DF2": 117.8, "r²SCAN-D4": 108.1, "r²SCAN+rVV10": 119.7, "PBE0-D4": 120.0}, {"member": "Sn3(Me)6S3 in P4_32_12, COD 7221513", "rev-vdW-DF2": 118.9, "r²SCAN-D4": 108.5, "r²SCAN+rVV10": 122.7, "PBE0-D4": 120.9}], "agreement": {"margin": 2.0, "all methods": {"on_each_member's_sign": {"agree": 2, "disagree": 0}, "on_each_pair's_order": {"agree": 0, "disagree": 0, "too_close_to_tell": 1}}, "r²SCAN-D4 against rev-vdW-DF2": {"on_each_member's_sign": {"agree": 2, "disagree": 0}, "on_each_pair's_order": {"agree": 0, "disagree": 0, "too_close_to_tell": 1}, "mean_difference": -10.1, "mean_absolute_difference_as_percent_of_the_mean_size": 8.5, "mean_absolute_difference_in_changes_between_members_as_percent_of_their_mean_size": null}, "r²SCAN+rVV10 against rev-vdW-DF2": {"on_each_member's_sign": {"agree": 2, "disagree": 0}, "on_each_pair's_order": {"agree": 0, "disagree": 0, "too_close_to_tell": 1}, "mean_difference": 2.85, "mean_absolute_difference_as_percent_of_the_mean_size": 2.4, "mean_absolute_difference_in_changes_between_members_as_percent_of_their_mean_size": null}, "PBE0-D4 against rev-vdW-DF2": {"on_each_member's_sign": {"agree": 2, "disagree": 0}, "on_each_pair's_order": {"agree": 0, "disagree": 0, "too_close_to_tell": 1}, "mean_difference": 2.1, "mean_absolute_difference_as_percent_of_the_mean_size": 1.8, "mean_absolute_difference_in_changes_between_members_as_percent_of_their_mean_size": null}}}, {"quantity": "the temperature at which the crystal's vapour pressure is 133 Pa, in K", "methods_and_checks": ["Plane-wave PAW DFT in VASP 6.6.1, at 520 eV, without spin–orbit coupling. rev-vdW-DF2 relaxed the crystal, with its cell and in its starting symmetry unless a mode at Γ proved clearly unstable, and the free molecule. r²SCAN-D4, r²SCAN+rVV10 and, in all but the dearest crystals, PBE0-D4 are single points on those structures. The compound is taken to stay this crystal and to evaporate whole: melting, other crystal forms, the loss of a ligand and decomposition weren't calculated, so a value doesn't show that it can be sublimed. Every method shares rev-vdW-DF2's harmonic vibrations. The crystal has no thermal expansion or disorder, which overstates the entropy of sublimation and the pressure. The gas is ideal, with one conformer and any mirror image. Above its melting point the real pressure is the liquid's, which is lower. In a check against measurements, rev-vdW-DF2 met our marks for enthalpies and temperatures, but missed our mark for changes between like compounds. They're mostly halides, carbonyls, cyclopentadienyls and β-diketonates, with no amide or alkoxide. Some vibrations, single points and gases' shapes were redone after its first scores. On 69 measured crystals the enthalpy's mean error was 13% in rev-vdW-DF2, 13% in r²SCAN-D4, 19% in r²SCAN+rVV10 and 11% in PBE0-D4, with biases of +8%, +3%, +17% and +3%. Part of that is the measurements', as two of one compound differ by 13% on average, in the 39 that have several. In rev-vdW-DF2 the change between 92 like pairs was off by 14 kJ/mol (81% of its mean size), with the right sign in 40 of the 53 changes of 10 kJ/mol or more. On 29, the kelvins at which a measured pressure is reached were off by 8%, 12%, 8% and 12%, in that order of methods, and the pressures by a mean 1.0, 1.6, 1.0 and 1.7 powers of ten. For the 16 metal-organics, hypothetical packings included, log10 of the calculated pressure over the measured one averaged +1.2, +1.9, +0.1 and +2.4, and 9 M(acac)3's entropies of sublimation were 12 to 20% too high, which r²SCAN+rVV10's high enthalpies offset. Hypothetical packings were off by 24% in 25 enthalpies and 15% in 6 temperatures, in rev-vdW-DF2. The worst temperature, ZrBr4's, was off by -44%."], "members": [{"member": "Sn3(Me)6S3 in P2_1/c, COD 2217279", "rev-vdW-DF2": 393.0, "r²SCAN-D4": 359.0, "r²SCAN+rVV10": 400.0, "PBE0-D4": 401.0}, {"member": "Sn3(Me)6S3 in P4_32_12, COD 7221513", "rev-vdW-DF2": 387.0, "r²SCAN-D4": 351.0, "r²SCAN+rVV10": 400.0, "PBE0-D4": 394.0}], "agreement": {"margin": 5.0, "all methods": {"on_each_member's_sign": {"agree": 2, "disagree": 0}, "on_each_pair's_order": {"agree": 0, "disagree": 0, "too_close_to_tell": 1}}, "r²SCAN-D4 against rev-vdW-DF2": {"on_each_member's_sign": {"agree": 2, "disagree": 0}, "on_each_pair's_order": {"agree": 1, "disagree": 0}, "mean_difference": -35.0, "mean_absolute_difference_as_percent_of_the_mean_size": 9.0, "mean_absolute_difference_in_changes_between_members_as_percent_of_their_mean_size": 33.3}, "r²SCAN+rVV10 against rev-vdW-DF2": {"on_each_member's_sign": {"agree": 2, "disagree": 0}, "on_each_pair's_order": {"agree": 0, "disagree": 0, "too_close_to_tell": 1}, "mean_difference": 10.0, "mean_absolute_difference_as_percent_of_the_mean_size": 2.6, "mean_absolute_difference_in_changes_between_members_as_percent_of_their_mean_size": 100.0}, "PBE0-D4 against rev-vdW-DF2": {"on_each_member's_sign": {"agree": 2, "disagree": 0}, "on_each_pair's_order": {"agree": 1, "disagree": 0}, "mean_difference": 7.5, "mean_absolute_difference_as_percent_of_the_mean_size": 1.9, "mean_absolute_difference_in_changes_between_members_as_percent_of_their_mean_size": 16.7}}}]}